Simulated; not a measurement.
{"formula": "VCoRuSi", "space_group": "F-43m", "property": "band gap", "method": {"name": "HSE06, without phonons or spin–orbit coupling", "program": "dft", "known_error": "In our tests on 44 magnetic insulators of 3d metals, HSE06 missed the measured gap, mostly an edge of absorption, by 0.7 eV on average, and was usually too wide."}, "notes": ["The least direct gap is taken within one spin.", "HSE06 can open a false gap in a magnetic chalcogenide, pnictide or intermetallic compound of V, Cr, Fe, Co or Ni that is really a metal, or make a real gap far too wide: in one of our tests three times the measured one.", "The remaining notes are on the crystal's structure and ground state.", "r²SCAN puts the magnetic metals Cr, Fe and Co too low in energy beside many of their compounds, so one that has been made can seem unstable, most of all where that element is among its competing phases.", "r²SCAN can give a metal moments that are too large, or that the real one lacks, and can choose the wrong order."], "structure": {"cell": {"a": 5.798}, "sites": [["V", "4a", 0, 0, 0], ["Co", "4c", 0.25, 0.25, 0.25], ["Ru", "4d", 0.75, 0.75, 0.75], ["Si", "4b", 0.5, 0.5, 0.5]], "relaxed_in": "r²SCAN", "starting_structure": "a calculated one from the Open Quantum Materials Database"}, "values": {"band_gap_eV": 0.46, "gap_type": "indirect", "valence_top_at": "L", "conduction_bottom_at": "X", "least_direct_gap_eV": 1.0, "least_direct_gap_at": "W"}, "ground_state": {"method": "r²SCAN", "program": "dft", "energy_above_hull_meV_per_atom": 18, "band_gap_eV": 0.0, "magnetic_order": "ferromagnetic"}, "notes_on_the_results": {"notes": ["Both edges belong to the majority spin."]}, "run_times": {"this_property": ["HSE06 single point with band energies, 2 runs (4 atoms, 7×7×7 k-mesh, spin-polarised): 60 s (bands at 3 k-points) and 99 s (bands at 8 k-points) on 16 vCPUs.", "HSE06 single point (4 atoms, 7×7×7 k-mesh, spin-polarised): 15 s on 16 vCPUs (AMD EPYC).", "Together these used 46 vCPU-minutes."]}}